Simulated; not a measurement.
{"formula": "Rb4CuAuP2", "space_group": "C2/m", "property": "spin–orbit splittings at the band edges", "method": {"name": "r²SCAN with spin–orbit coupling", "program": "dft", "known_error": "In our tests on 11 semiconductors with no atom heavier than tellurium, r²SCAN's split-off energies were typically 5% under the measured ones (in Carrier and Wei, arXiv:cond-mat/0403409), while its gaps are usually too narrow, and its spin splittings have had only one test against measurement (Sakano et al., arXiv:1205.3005)."}, "notes": ["The bands, and so the gap, were made self-consistent with spin–orbit coupling, with no atom moved.", "The crystal has an inversion, which with time reversal keeps every level twofold, so no band's spins are split.", "The remaining notes are on the crystal's structure and ground state.", "The gap in r²SCAN+rVV10 is typically 20 to 30% too narrow, by our tests."], "values": {"r²SCAN_gap_without_the_coupling_eV": 1.19, "r²SCAN_gap_with_the_coupling_eV": 1.15, "valence_top_at": "Γ", "conduction_bottom_at": "Γ", "valence_spin_splitting_meV": 0, "valence_spin_splitting_coefficient_α_eV_Å": 0, "conduction_spin_splitting_meV": 0, "conduction_spin_splitting_coefficient_α_eV_Å": 0}, "structure": {"cell": {"a": 7.585, "b": 10.232, "c": 6.008, "beta": 91.18}, "sites": [["Rb", "8j", 0.144, 0.3304, 0.2523], ["Cu", "2a", 0, 0, 0], ["Au", "2c", 0, 0, 0.5], ["P", "4i", 0.2322, 0, 0.2336]], "relaxed_in": "r²SCAN+rVV10", "starting_structure": "a calculated one from the Open Quantum Materials Database"}, "ground_state": {"method": "r²SCAN+rVV10", "program": "dft", "energy_above_hull_meV_per_atom": 0, "magnetic_order": "none"}, "notes_on_the_results": {"notes": ["Without the coupling, neither edge is a threefold level that lies clear of the other bands, so no split-off energy is given."]}, "run_times": {"this_property": ["r²SCAN single point, 2 runs (8 atoms): 13 s (36 k-points) and 22 s (150 k-points) on 4 vCPUs (Intel Xeon).", "r²SCAN single point with band energies, 2 runs (8 atoms, 36 k-points): 9 s (bands at 5 k-points) and 23 s (bands at 100 k-points) on 4 vCPUs (Intel Xeon).", "r²SCAN+SOC single point with band energies (8 atoms, 36 k-points, with a search for the band edges over many further k-points): 13 s on 16 vCPUs (Intel Xeon).", "Together these used 7.9 vCPU-minutes."]}}